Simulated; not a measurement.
{"formula": "Rh4Ir5", "space_group": "Immm", "property": "electric field gradients and quadrupole couplings", "method": {"name": "r²SCAN", "program": "dft", "known_error": "These runs use's own PAW data, which differ from the ground state's."}, "notes": ["The gradients are for atoms at rest. Vzz is the tensor's principal value of largest size. A coupling is the size of eQVzz/h, for the isotope's tabulated quadrupole moment Q (Stone, IAEA, INDC(NDS)-0833, 2021). A site's number counts its element's sites in the structure's order.", "Spin–orbit coupling is left out, which can move the gradients at and beside Ir. In our tests it moved some heavy elements' by next to nothing, and Bi's in Bi₂Se₃ by over half."], "caution": "Some of these results are doubtful; see the notes after them.", "values": {"sites": {"Rh1": {"Vzz_1e21_V_per_m2": -0.15, "asymmetry": 0.63}, "Rh2": {"Vzz_1e21_V_per_m2": 0.68, "asymmetry": 0.22}, "Ir1": {"Vzz_1e21_V_per_m2": 2.13, "asymmetry": 0.38, "Vzz_axis": "along b (towards a neighbouring Rh)", "isotope": "191Ir", "quadrupole_coupling_size_MHz": 42.0, "highest_NQR_line_MHz": 21.5}, "Ir2": {"Vzz_1e21_V_per_m2": 3.36, "asymmetry": 0.09, "Vzz_axis": "at 33° to its shortest bond (to Rh)", "isotope": "191Ir", "quadrupole_coupling_size_MHz": 66.3, "highest_NQR_line_MHz": 33.2}}}, "structure": {"cell": {"a": 2.704, "b": 8.112, "c": 11.473}, "sites": [["Rh", "4g", 0, 0.3316, 0], ["Rh", "4i", 0, 0, 0.3328], ["Ir", "2a", 0, 0, 0], ["Ir", "8l", 0, 0.3332, 0.3326]], "relaxed_in": "r²SCAN", "starting_structure": "a calculated one from the Alexandria database"}, "ground_state": {"method": "r²SCAN", "program": "dft", "energy_above_hull_meV_per_atom": 7, "magnetic_order": "none"}, "notes_on_the_results": {"notes": ["By Löwdin's projections in the DFT code, Ir1's d orbitals hold 7.85 electrons, and dxy + dx²−y² − (dxz + dyz)/2 − dz² is −0.02, with z along the axis of Vzz; Ir2's d orbitals hold 7.83 electrons, and dxy + dx²−y² − (dxz + dyz)/2 − dz² is −0.03, with z along the axis of Vzz. These counts move charge from anions to cations, so they compare only between sites with like neighbours, and to about 0.03 electron. A positive imbalance makes Vzz more positive, but uneven p orbitals, which aren't counted, often outweigh it.", "The gradient at Ir1 and Ir2 is less sure than the known error says.", "At Rh1 and Rh2, a coarser mesh of k-points may change the gradient by up to a quarter, or by 0.04 × 10²¹ V/m² where it is small.", "The remaining notes are on the crystal's structure and ground state.", "The crystal lies 7 meV per atom above another structure of this formula, one from OQMD in space group I4/mmm."]}, "run_times": {"this_property": ["r²SCAN single point with electric field gradients (9 atoms, 3,000 k-points): 82 s on 4 vCPUs (Intel Xeon).", "r²SCAN single point with electric field gradients on a coarser k-mesh as a check (9 atoms, 1,536 k-points): 38 s on 4 vCPUs (Intel Xeon).", "r²SCAN single point (9 atoms, 648 k-points): 44 s on 4 vCPUs (Intel Xeon).", "Together these used 11 vCPU-minutes."]}}